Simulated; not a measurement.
{"formula": "H2Te", "space_group": "P2_1/m", "property": "relaxed structure and formation energy", "method": {"name": "r²SCAN+rVV10", "program": "dft", "known_error": "On layered crystals in our tests, it missed measured formation enthalpies by 0.08 eV per atom and volumes by 1.9% on average. Its competing phases and elements may have used any of our builds. Put on one zero, their energies agreed within 0.13 meV per atom in nine of ten, but about one magnetic run in fifty ended in another state."}, "notes": ["The values with spin–orbit coupling rest on a further run, with no atom moved. All the others leave it out.", "The hull is built from a list of measured and predicted phases of these elements, in the same method. Most of those were relaxed by a learned potential and then loosely by DFT, which in a few left the potential's cell as it was.", "The states at the Fermi level are averaged over about 0.1 eV.", "The formation energy leaves out zero-point energy, which matters with so much hydrogen.", "A label such as H1 counts that element's sites, in the structure's order.", "Our list of phases has no other structure of this formula, so none was compared."], "structure": {"cell": {"a": 3.11, "b": 5.395, "c": 6.882, "beta": 91.54}, "sites": [["H", "2e", 0.0671, 0.25, 0.1283], ["H", "2e", 0.9132, 0.25, 0.0432], ["Te", "2e", 0.5034, 0.25, 0.5819]], "relaxed_in": "r²SCAN+rVV10", "before_relaxation": {"source": "a calculated one from the Alexandria database", "space_group": "P2_1/m", "cell": {"a": 3.084, "b": 5.488, "c": 6.972, "beta": 93.78}, "sites": [["H", "2e", 0.0497, 0.25, 0.1241], ["H", "2e", 0.8964, 0.25, 0.0356], ["Te", "2e", 0.5097, 0.25, 0.5766]]}}, "values": {"formation_energy_eV_per_atom": 0.059, "energy_above_hull_meV_per_atom": 62, "cohesive_energy_eV_per_atom": 2.33, "band_gap_eV": 0.0, "states_at_fermi_level_per_eV_per_atom": 0.14, "unenhanced_sommerfeld_coefficient_mJ_per_K2_per_mol_of_atoms": 0.32, "density_g_per_cm3": 3.73, "volume_Å3_per_atom": 19.23, "magnetic_order": "none", "formation_energy_with_spin_orbit_eV_per_atom": 0.059, "band_gap_with_spin_orbit_eV": 0.0, "states_at_fermi_level_with_spin_orbit_per_eV_per_atom": 0.14, "dimensions_of_bonding": 2, "is_polar": false, "nearest_neighbours_Å": {"H–H": 0.75, "Te–Te": 2.92}, "neighbours": {"H1": "1 H at 0.75 Å", "H2": "1 H at 0.75 Å", "Te": "4 Te (2 at 2.92 and 2 at 3.11 Å)"}, "lowest_mixture_of_other_formulas": [{"formula": "H2", "space_group": "I4/mmm", "share_of_atoms": 0.667, "formation_energy_eV_per_atom": -0.004, "structure_is_from": "the Materials Project"}, {"formula": "Te", "share_of_atoms": 0.333}], "energy_above_that_mixture_meV_per_atom": 62}, "notes_on_the_results": {"notes": ["DFT reaches this structure both by itself and after a learned potential has taken the relaxation's first steps. No distortion of lower symmetry was looked for, except any that an order of spins or orbitals brings, so the crystal may be unstable against one.", "The strongest bonds, judged by their lengths, form layers and separate H₂ groups, and the shortest contact between those is H–H at 2.71 Å. That joins two of one kind of part, and not parts of different kinds.", "The formation energy is relative to H₂ molecules and trigonal Te.", "No moments survive from a start with parallel spins."]}, "run_times": {"relaxation_and_ground_state": ["The learned potential PET-MAD, first guess at the structure, which DFT may not use (6 atoms): 11 s on 4 vCPUs (AMD EPYC).", "r²SCAN+rVV10 single point, 4 runs (6 atoms): from 8 s (280 k-points, light settings) to 14 s (280 k-points, spin-polarised, light settings) on 4 vCPUs (Intel Xeon), summing to 42 s.", "r²SCAN+rVV10 relaxation, 2 runs (6 atoms): 28 s (320 k-points, 16 steps) and 36 s (770 k-points, 13 steps) on 16 vCPUs.", "r²SCAN+rVV10 relaxation, 2 runs (6 atoms, 126 k-points): 14 s (4 steps) and 16 s (8 steps) on 4 vCPUs (Intel Xeon).", "r²SCAN+rVV10 single point with band energies (6 atoms, 360 k-points, bands at 531 k-points): 10 s on 16 vCPUs (Intel Xeon).", "r²SCAN+rVV10 single point with density of states (6 atoms, 180 k-points, 1,440-point k-mesh for the density of states): 11 s on 16 vCPUs (Intel Xeon).", "r²SCAN+rVV10+SOC single point with density of states (6 atoms, 180 k-points, 1,440-point k-mesh for the density of states): 16 s on 16 vCPUs (Intel Xeon).", "Together these used 32 vCPU-minutes."]}}